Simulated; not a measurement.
{"formula": "Sr4PbI4", "space_group": "C2/m", "property": "relaxed structure and formation energy", "method": {"name": "r²SCAN+rVV10", "program": "dft"}, "notes": ["A learned potential took the relaxation's first steps, and DFT finished it. No distortion of lower symmetry was looked for, except any that an order of spins or orbitals brings, so the crystal may be unstable against one.", "The values with spin–orbit coupling rest on a further run, with no atom moved. All the others leave it out.", "The hull is built from a list of measured and predicted phases of these elements, in the same method. Most of those were relaxed by a learned potential and then loosely by DFT, which in a few left the potential's cell as it was.", "Without spin–orbit coupling, which lowers free atoms of Tl, Pb, Bi and Po, the cohesive energy is too high.", "A label such as Sr1 counts that element's sites, in the structure's order.", "The formation energy is relative to fcc Sr (ferromagnetic in r²SCAN+rVV10, unlike the real metal; the moments lower that metal by about 8 meV per Sr atom), fcc Pb and solid I₂.", "Our list of phases has no other structure of this formula, so none was compared.", "Without spin–orbit coupling, the gap in r²SCAN+rVV10 of a compound of Pb, Bi or Po can be far wider than the real one, as it is in PbTe and Bi₂Te₃."], "caution": "Some of these results are doubtful; see the notes after them.", "structure": {"cell": {"a": 15.756, "b": 4.828, "c": 11.442, "beta": 118.85}, "sites": [["Sr", "4i", 0.1857, 0, 0.2859], ["Sr", "4i", 0.4123, 0, 0.0965], ["Pb", "2a", 0, 0, 0], ["I", "4i", 0.195, 0, 0.7928], ["I", "4i", 0.3905, 0, 0.5816]], "relaxed_in": "r²SCAN+rVV10", "before_relaxation": {"source": "a guess, made by putting other elements into another crystal's structure, and relaxing or resizing it with learned potentials", "space_group": "C2/m", "cell": {"a": 16.205, "b": 4.819, "c": 11.635, "beta": 119.59}, "sites": [["Sr", "4i", 0.1874, 0, 0.2833], ["Sr", "4i", 0.4151, 0, 0.0994], ["Pb", "2a", 0, 0, 0], ["I", "4i", 0.1983, 0, 0.7994], ["I", "4i", 0.3865, 0, 0.584]]}}, "values": {"formation_energy_eV_per_atom": -1.536, "energy_above_hull_meV_per_atom": 0, "cohesive_energy_eV_per_atom": 3.39, "band_gap_eV": 0.37, "gap_is_direct": false, "least_direct_gap_eV": 0.47, "density_g_per_cm3": 4.64, "volume_Å3_per_atom": 42.36, "magnetic_order": "none", "formation_energy_with_spin_orbit_eV_per_atom": -1.532, "band_gap_with_spin_orbit_eV": 0.28, "least_direct_gap_with_spin_orbit_eV": 0.39, "dimensions_of_bonding": 3, "is_polar": false, "nearest_neighbours_Å": {"Sr–Pb": 3.17, "Sr–I": 3.36}, "neighbours": {"Sr1": "1 Pb at 3.17 Å and 5 I (3 at 3.36 and 2 at 3.43 Å)", "Sr2": "2 Pb at 3.23 Å and 4 I (1 at 3.49, 1 at 3.51 and 2 at 3.52 Å)", "Pb": "6 Sr (2 at 3.17 and 4 at 3.23 Å) [octahedron, angles 83 to 97°]", "I1": "5 Sr (2 at 3.43, 1 at 3.51 and 2 at 3.52 Å)", "I2": "4 Sr (3 at 3.36 and 1 at 3.49 Å)"}, "lowest_mixture_of_other_formulas": [{"formula": "SrI2", "space_group": "Pnma", "share_of_atoms": 0.667, "formation_energy_eV_per_atom": -1.944, "structure_is_from": "the Materials Project"}, {"formula": "Sr2Pb", "space_group": "Pnma", "share_of_atoms": 0.333, "formation_energy_eV_per_atom": -0.717, "structure_is_from": "the Materials Project"}], "energy_above_that_mixture_meV_per_atom": 0}, "notes_on_the_results": {"notes": ["With a gap as narrow as this crystal's, r²SCAN+rVV10 can put the wrong valley lowest, as it does in Ge.", "Through its 5 I, Sr1 shares edges with 5 Sr, and corners with 7 Sr (Sr–I–Sr 82 to 175°). Through its 4 I, Sr2 shares edges with 3 Sr, and corners with 9 Sr (Sr–I–Sr 82 to 175°). That count leaves out Pb.", "The relaxed crystal is itself among the listed phases, one built by analogy with a form of Ba₄PbI₄.", "No moments survive from a start with parallel spins.", "The band gap is indirect, from Γ to the zone-boundary point k = (1, 0, 0). The least direct gap lies at the zone-boundary point k = (1, 0, 0). Here k is in the reciprocal axes of the conventional cell.", "Spin–orbit coupling changes the gap by at most a third, and on average narrows the direct gaps by under a third of the least one, so the bands are taken not to be inverted by it."], "on_the_method": {"known_error": "On compounds with a large volume per atom in our tests, it missed measured formation enthalpies by 0.06 eV per atom and volumes by 1.7% on average. Its competing phases and elements may have used any of our builds. Put on one zero, their energies agreed within 0.13 meV per atom in nine of ten, but about one magnetic run in fifty ended in another state."}}, "run_times": {"relaxation_and_ground_state": ["The learned potential PET-MAD, first guess at the structure, which DFT may not use (9 atoms): 12 s on 4 vCPUs (Intel Xeon).", "r²SCAN+rVV10 single point, 4 runs (9 atoms): from 11 s (36 k-points, light settings) to 33 s (30 k-points, spin-polarised) on 4 vCPUs (Intel Xeon), summing to 79 s.", "r²SCAN+rVV10 relaxation, 2 runs (9 atoms): 13 s (108 k-points, 2 steps) and 19 s (48 k-points, 7 steps) on 16 vCPUs (Intel Xeon).", "r²SCAN+rVV10 single point with band energies, 2 runs (9 atoms, 81 k-points): 10 s (bands at 21 k-points) and 21 s (bands at 115 k-points) on 16 vCPUs (Intel Xeon).", "r²SCAN+rVV10+SOC single point with band energies, 2 runs (9 atoms, 36 k-points): 22 s (bands at 10 k-points) and 25 s (with a search for the band edges over many further k-points) on 16 vCPUs (Intel Xeon).", "Together these used 35 vCPU-minutes."]}}